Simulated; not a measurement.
{"series": "Capture at the levels of Ca_i in silicon", "what_changes": "the charge", "about": "These values are gathered from the members' own records, and the series may have further members that aren't given here. A pair of members is compared in the methods that have both. The methods disagree on it if two put it in opposite orders, each by more than any stated margin, and it's otherwise too close to tell if one is within that margin. Signs are counted likewise. A percentage is null where the mean size is within the margin. Agreement between methods doesn't show that they're right.", "quantities": [{"quantity": "the level above the valence band, in eV", "methods_and_checks": ["DFT, in supercells of 120 to 224 sites, with the screened hybrid HSE06, r²SCAN with 1/ε∞ of exact exchange (DD-r²SCAN), the middle-range hybrid HISS and plain r²SCAN. Each has its own band edges and its own curves, along the line between the two charges' minima. A small v is a vacancy. HSE06's levels passed their lab check, missing 55 measured ones, mostly in Si, Ge and GaN, by 0.13 eV on average (10% of the gap), while HISS's and r²SCAN's failed it. HSE06's differences within a host missed by 0.14 eV, nearly their own mean size, its only three in oxides were about 0.4 eV too shallow, and no gate oxide or silicon nitride was checked."], "members": [{"member": "(+2/+1)", "HSE06": 0.89, "HISS": 1.16, "r²SCAN": 0.55}, {"member": "(+1/0)", "note": "Its own record has further notes.", "HSE06": 1.1, "HISS": 1.38, "r²SCAN": 0.75}]}, {"quantity": "the mean of the two charges' relaxation energies, in eV", "methods_and_checks": ["DFT, in supercells of 120 to 224 sites, with the screened hybrid HSE06, r²SCAN with 1/ε∞ of exact exchange (DD-r²SCAN), the middle-range hybrid HISS and plain r²SCAN. Each has its own band edges and its own curves, along the line between the two charges' minima. A small v is a vacancy. These missed their lab check: 20 in HSE06, mostly in GaN, were too large by 0.17 eV on average (53% of their mean), as an offset and not a factor, though changes within a host were good to 28%."], "members": [{"member": "(+2/+1)", "note": "r²SCAN's rests on an extended curve.", "HSE06": 0.02, "DD-r²SCAN": 0.02, "HISS": 0.02, "r²SCAN": 0.02}, {"member": "(+1/0)", "note": "Its own record has further notes.", "HSE06": 0.02, "DD-r²SCAN": 0.02, "HISS": 0.02, "r²SCAN": 0.01}], "agreement": {"margin": 0.03, "all methods": {"on_each_member's_sign": {"agree": 0, "disagree": 0}, "on_each_pair's_order": {"agree": 0, "disagree": 0}}, "DD-r²SCAN against HSE06": {"on_each_member's_sign": {"agree": 0, "disagree": 0}, "on_each_pair's_order": {"agree": 0, "disagree": 0}, "mean_difference": 0.0, "mean_absolute_difference_as_percent_of_the_mean_size": null, "mean_absolute_difference_in_changes_between_members_as_percent_of_their_mean_size": null}, "HISS against HSE06": {"on_each_member's_sign": {"agree": 0, "disagree": 0}, "on_each_pair's_order": {"agree": 0, "disagree": 0}, "mean_difference": 0.0, "mean_absolute_difference_as_percent_of_the_mean_size": null, "mean_absolute_difference_in_changes_between_members_as_percent_of_their_mean_size": null}, "r²SCAN against HSE06": {"on_each_member's_sign": {"agree": 0, "disagree": 0}, "on_each_pair's_order": {"agree": 0, "disagree": 0}, "mean_difference": -0.005, "mean_absolute_difference_as_percent_of_the_mean_size": null, "mean_absolute_difference_in_changes_between_members_as_percent_of_their_mean_size": null}}}, {"quantity": "the classical barrier to capturing an electron, in eV, where the level is in the gap and the curves give one under 2.5", "methods_and_checks": ["DFT, in supercells of 120 to 224 sites, with the screened hybrid HSE06, r²SCAN with 1/ε∞ of exact exchange (DD-r²SCAN), the middle-range hybrid HISS and plain r²SCAN. Each has its own band edges and its own curves, along the line between the two charges' minima. A small v is a vacancy. These missed their lab check: half of 16 in HSE06 were 0.12 to 2.3 eV where the measured activation energy is under 0.09, so a high one doesn't show that the real capture is slow."], "members": [{"member": "(+2/+1)", "note": "HSE06's, DD-r²SCAN's and HISS's rest on an extended curve."}, {"member": "(+1/0)", "note": "Its own record has further notes. HSE06's, DD-r²SCAN's and HISS's rest on an extended curve.", "HSE06": 0.01, "HISS": 0.01}]}]}